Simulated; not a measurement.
{"formula": "Sc2Te", "space_group": "Pnma", "property": "magnetic ground state among collinear orders", "method": {"name": "r²SCAN", "program": "dft", "known_error": "On metals with no moment on V to Ni or in an f shell in our tests, it told rightly whether a magnet has a net moment or is an antiferromagnet in 4 of 7, gave moments to 7 of 18 that have no magnetic order, and made weak magnets' moments several times too large. Its competing phases and elements may have used one too. Put on one zero, their energies agreed within 0.13 meV per atom in nine of ten, but about one magnetic run in fifty ended in another state."}, "notes": ["The values leave out spin–orbit coupling."], "values": {"magnetic_order": "none", "kind_of_order_is_decided_in_this_method": true, "net_moment_μB_per_formula_unit": 0.0}, "structure": {"cell": {"a": 20.206, "b": 3.945, "c": 10.707}, "sites": [["Sc", "4c", 0.0091, 0.25, 0.1058], ["Sc", "4c", 0.1072, 0.25, 0.8401], ["Sc", "4c", 0.1642, 0.25, 0.5334], ["Sc", "4c", 0.2716, 0.25, 0.2535], ["Sc", "4c", 0.3633, 0.25, 0.5685], ["Sc", "4c", 0.4683, 0.25, 0.8795], ["Te", "4c", 0.1254, 0.25, 0.2764], ["Te", "4c", 0.2351, 0.25, 0.9685], ["Te", "4c", 0.4248, 0.25, 0.1435]], "relaxed_in": "r²SCAN", "starting_structure": "a calculated one from the Materials Project"}, "ground_state": {"method": "r²SCAN", "program": "dft", "energy_above_hull_meV_per_atom": 0}, "notes_on_the_results": {"notes": ["No lower state came from starting with parallel or opposed spins. The first, coarse run had moments, which died in the relaxation."]}}